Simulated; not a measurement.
{"formula": "Sr3P2", "space_group": "Ia-3", "property": "relaxed structure and formation energy", "method": {"name": "r²SCAN+rVV10", "program": "dft"}, "notes": ["A learned potential took the relaxation's first steps, and DFT finished it. No distortion of lower symmetry was looked for, except any that an order of spins or orbitals brings, so the crystal may be unstable against one.", "The hull is built from a list of measured and predicted phases of these elements, in the same method. Most of those were relaxed by a learned potential and then loosely by DFT, which in a few left the potential's cell as it was.", "A label such as P1 counts that element's sites, in the structure's order.", "The formation energy is relative to fcc Sr (ferromagnetic in r²SCAN+rVV10, unlike the real metal; the moments lower that metal by about 8 meV per Sr atom) and black P (measured enthalpies usually start from red P or else from white P, which lies higher).", "The gap in r²SCAN+rVV10 is typically 20 to 30% too narrow, by our tests."], "values": {"formation_energy_eV_per_atom": -1.243, "energy_above_hull_meV_per_atom": 28, "cohesive_energy_eV_per_atom": 3.83, "band_gap_eV": 1.67, "gap_is_direct": false, "least_direct_gap_eV": 1.7, "density_g_per_cm3": 3.02, "volume_Å3_per_atom": 35.69, "magnetic_order": "none", "dimensions_of_bonding": 3, "is_polar": false, "nearest_neighbours_Å": {"Sr–P": 3.03}, "neighbours": {"Sr": "4 P at 3.03 to 3.07 Å [SrP₄, with angles of 99, 100, 125 and 126°]", "P1": "6 Sr at 3.05 Å", "P2": "6 Sr (2 at 3.03, 2 at 3.06 and 2 at 3.07 Å)"}, "shortest_distances_of_other_pairs_Å": {"Sr–Sr": 3.9}, "lowest_mixture_of_other_formulas": [{"formula": "Sr5P3", "space_group": "P6_3/mcm", "share_of_atoms": 0.64, "formation_energy_eV_per_atom": -1.217, "structure_is_by_analogy": true}, {"formula": "Sr5P4", "space_group": "Cmce", "share_of_atoms": 0.36, "formation_energy_eV_per_atom": -1.302, "structure_is_by_analogy": true}], "energy_above_that_mixture_meV_per_atom": 5}, "measured": ["Measured on Sr3P2 (phase not stated): density 2.68 g/cm³.", "Measured on Sr3P2 (phase not stated): formation enthalpy -160.03 kcal/mol, or -1.3879 eV/atom (298 K).", "Measured on Sr3P2 (phase not stated): formation enthalpy -1.32 eV/atom (298 K).", "Measured on Sr3P2 (phase not stated): formation enthalpy -152 kcal/mol (298 K)."], "structure": {"cell": {"a": 14.187}, "sites": [["Sr", "48e", 0.0967, 0.1392, 0.6321], ["P", "8a", 0, 0, 0], ["P", "24d", 0.287, 0, 0.25]], "relaxed_in": "r²SCAN+rVV10", "before_relaxation": {"source": "a guess, made by putting other elements into another crystal's structure, and relaxing or resizing it with learned potentials", "space_group": "Ia-3", "cell": {"a": 14.262}, "sites": [["Sr", "48e", 0.0963, 0.1381, 0.633], ["P", "8a", 0, 0, 0], ["P", "24d", 0.2876, 0, 0.25]]}}, "notes_on_the_results": {"notes": ["Through its 4 P, Sr shares edges with 4 Sr, and corners with 12 Sr (Sr–P–Sr 87 to 180°).", "The crystal lies 28 meV per atom above another structure of this formula, one from the Materials Project in space group I-42d. That structure has a formation energy of −1.271 eV per atom and 30.0 Å³ per atom, and is listed with 40 atoms in its primitive cell. On its own mesh of k-points, that structure's gap is 0.3 eV in r²SCAN+rVV10 (a full calculation, which looks between those k-points, may find it up to 1 eV narrower, or closed).", "The relaxed crystal is itself among the listed phases, one built by analogy with a form of Mg₃P₂.", "No moments survive from a start with parallel spins.", "The band gap is indirect, from H to Γ. The least direct gap lies at Γ."], "on_the_method": {"known_error": "On compounds with a large volume per atom in our tests, it missed measured formation enthalpies by 0.06 eV per atom and volumes by 1.7% on average. Its competing phases and elements may have used any of our builds. Put on one zero, their energies agreed within 0.13 meV per atom in nine of ten, but about one magnetic run in fifty ended in another state."}}, "run_times": {"relaxation_and_ground_state": ["The learned potential PET-MAD, first guess at the structure, which DFT may not use (40 atoms): 14 s on 4 vCPUs (AMD EPYC).", "r²SCAN+rVV10 single point (40 atoms, 2×2×2 k-mesh, spin-polarised): 15 s on 16 vCPUs (AMD EPYC).", "r²SCAN+rVV10 relaxation, 2 runs (40 atoms): 13 s (3×3×3 k-mesh, 2 steps) and 22 s (2×2×2 k-mesh, 5 steps) on 16 vCPUs (AMD EPYC).", "r²SCAN+rVV10 single point with band energies, 2 runs (40 atoms, 2×2×2 k-mesh): 11 s (bands at 4 k-points) and 12 s (bands at 8 k-points) on 16 vCPUs (AMD EPYC).", "Together these used 20 vCPU-minutes."]}}